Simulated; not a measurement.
{"formula": "Ti2TaNb3", "space_group": "P-1", "property": "relaxed structure and formation energy", "method": {"name": "r²SCAN", "program": "dft", "known_error": "On alloys and other crystals with few anions or none in our tests, it missed measured formation enthalpies by 0.05 eV per atom and volumes by 1.5% on average. Its competing phases and elements may have used any of our builds. Put on one zero, their energies agreed within 0.13 meV per atom in nine of ten, but about one magnetic run in fifty ended in another state."}, "notes": ["A learned potential took the relaxation's first steps, and DFT finished it. No distortion of lower symmetry was looked for, except any that an order of spins or orbitals brings, so the crystal may be unstable against one.", "The values with spin–orbit coupling rest on a further run, with no atom moved. All the others leave it out.", "The hull is built from a list of measured and predicted phases of these elements, in the same method. Most of those were relaxed by a learned potential and then loosely by DFT, which in a few left the potential's cell as it was.", "In our tests the cohesive energies of 22 transition metals missed by 0.4 eV per atom on average, and a compound carries its elements' errors in proportion.", "The states at the Fermi level are averaged over about 0.1 eV.", "A label such as Ti1 counts that element's sites, in the structure's order.", "The formation energy is relative to ω-Ti (lower in r²SCAN than its usual form), bcc Ta and bcc Nb.", "Our list of phases has no other structure of this formula, so none was compared."], "values": {"formation_energy_eV_per_atom": 0.036, "energy_above_hull_meV_per_atom": 39, "cohesive_energy_eV_per_atom": 6.07, "band_gap_eV": 0.0, "states_at_fermi_level_per_eV_per_atom": 1.42, "unenhanced_sommerfeld_coefficient_mJ_per_K2_per_mol_of_atoms": 3.36, "density_g_per_cm3": 8.69, "volume_Å3_per_atom": 17.69, "magnetic_order": "none", "formation_energy_with_spin_orbit_eV_per_atom": 0.033, "band_gap_with_spin_orbit_eV": 0.0, "states_at_fermi_level_with_spin_orbit_per_eV_per_atom": 1.42, "dimensions_of_bonding": 3, "is_polar": false, "nearest_neighbours_Å": {"Nb–Nb": 2.76, "Ti–Nb": 2.81, "Ta–Nb": 2.82}, "neighbours": {"Ti1": "8 Nb at 2.82 to 3.45 Å, 3 Ti (1 at 2.86, 1 at 2.90 and 1 at 3.16 Å) and 3 Ta (1 at 2.86, 1 at 2.90 and 1 at 3.14 Å)", "Ti2": "8 Nb at 2.81 to 3.41 Å, 2 Ta at 2.85 and 2.88 Å and 4 Ti at 2.86 to 3.16 Å", "Ta": "8 Nb at 2.82 to 3.42 Å, 5 Ti at 2.85 to 3.14 Å and 1 Ta at 3.13 Å", "Nb1": "6 Nb (4 at 2.76 to 2.87 and 2 at 3.34 to 3.36 Å), 3 Ta (1 at 2.82, 1 at 3.23 and 1 at 3.30 Å) and 5 Ti (3 at 2.83 to 2.92 and 2 at 3.28 to 3.41 Å)", "Nb2": "6 Nb (4 at 2.76 to 2.86 and 2 at 3.34 to 3.36 Å), 6 Ti at 2.81 to 3.31 Å and 2 Ta at 3.30 and 3.42 Å", "Nb3": "6 Nb (4 at 2.76 to 2.87 and 2 at 3.33 to 3.34 Å), 3 Ta (1 at 2.82, 1 at 2.83 and 1 at 2.93 Å) and 5 Ti (1 at 2.82 and 4 at 3.20 to 3.45 Å)"}, "lowest_mixture_of_other_formulas": [{"formula": "Ta3Nb13", "space_group": "Amm2", "share_of_atoms": 0.471, "formation_energy_eV_per_atom": -0.003, "structure_is_from": "Alexandria"}, {"formula": "Ti", "share_of_atoms": 0.333}, {"formula": "Ta2Nb3", "space_group": "C2/m", "share_of_atoms": 0.196, "formation_energy_eV_per_atom": -0.005, "structure_is_by_analogy": true}], "energy_above_that_mixture_meV_per_atom": 39}, "structure": {"cell": {"a": 5.395, "b": 5.734, "c": 7.321, "alpha": 105, "beta": 96.73, "gamma": 99.98}, "sites": [["Ti", "2i", 0.0696, 0.3735, 0.3212], ["Ti", "2i", 0.2639, 0.6221, 0.011], ["Ta", "2i", 0.4059, 0.3786, 0.6552], ["Nb", "2i", 0.0893, 0.8756, 0.3419], ["Nb", "2i", 0.2401, 0.1214, 0.9896], ["Nb", "2i", 0.4275, 0.8793, 0.6759]], "relaxed_in": "r²SCAN", "before_relaxation": {"source": "a calculated one from the Alexandria database", "space_group": "P-1", "cell": {"a": 5.431, "b": 5.736, "c": 7.336, "alpha": 105.18, "beta": 96.96, "gamma": 99.83}, "sites": [["Ti", "2i", 0.0728, 0.3734, 0.3223], ["Ti", "2i", 0.2606, 0.6232, 0.0108], ["Ta", "2i", 0.4079, 0.3791, 0.6573], ["Nb", "2i", 0.0877, 0.8748, 0.3411], ["Nb", "2i", 0.2421, 0.1233, 0.9911], ["Nb", "2i", 0.4254, 0.8786, 0.6749]]}}, "notes_on_the_results": {"notes": ["The relaxed crystal is itself among the listed phases, one from Alexandria.", "No lower state came from starting with parallel or opposed spins."]}, "run_times": {"relaxation_and_ground_state": ["The learned potential PET-MAD, first guess at the structure, which DFT may not use (12 atoms): 12 s on 4 vCPUs (Intel Xeon).", "r²SCAN single point (12 atoms, 48 k-points, spin-polarised): 32 s on 4 vCPUs (AMD EPYC).", "r²SCAN single point, 18 runs: from 9 s (12 atoms, 160 k-points, light settings) to 61 s (24 atoms, 80 k-points, spin-polarised, light settings) on 16 vCPUs, summing to 8.1 min.", "r²SCAN relaxation, 2 runs (12 atoms): 32 s (210 k-points, 7 steps) and 52 s (462 k-points, 5 steps) on 16 vCPUs (AMD EPYC).", "r²SCAN single point with band energies (12 atoms, 240 k-points, bands at 562 k-points): 32 s on 16 vCPUs (AMD EPYC).", "r²SCAN single point with density of states (12 atoms, 105 k-points, 840-point k-mesh for the density of states): 18 s on 16 vCPUs (AMD EPYC).", "r²SCAN+SOC single point with density of states (12 atoms, 105 k-points, 840-point k-mesh for the density of states): 94 s on 16 vCPUs (AMD EPYC).", "Together these used 3.2 vCPU-hours."]}}